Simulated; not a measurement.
{"formula": "Ba2SrNpO6", "space_group": "P2_1/c", "property": "magnetic ordering temperature, exchange couplings and magnons", "method": {"name": "r²SCAN+U (U = 1 eV on Np) fit to collinear orders' energies, with a classical Monte Carlo", "program": "The DFT code and UppASD 6.0.2", "known_error": "Our tests had too few crystals with such spins to give its error."}, "notes": ["These values belong to the calculated collinear order, which may well not be the real one, and another order would have others.", "The couplings are from the energies of collinear orders, with the relaxed crystal held. 17 runs were made, in cells of up to 40 atoms. The k-meshes have 16 to 36 points.", "The Curie–Weiss temperature is much rougher than an ordering temperature, and can have the wrong sign where couplings compete.", "With the same couplings, quantum spins S would have mean-field and Curie–Weiss temperatures (S + 1)/S times as large as these classical ones.", "With a U the couplings and magnons may still be too strong. Classical spins order too low, which can hide that in the temperature.", "The remaining notes are on the crystal's structure and ground state.", "The ground state's moments on neptunium are the spins alone, without the orbital moments that spin–orbit coupling brings. The real moments on neptunium, and their order, may be quite different, or they may vanish.", "With spin–orbit coupling a gap in r²SCAN+U is usually too narrow, so it needn't be nearer the real one than the gap without.", "r²SCAN+U can choose the wrong magnetic order, or give one to a crystal that really has none."], "caution": "Some of these results are doubtful; see the notes after them.", "structure": {"cell": {"a": 6.236, "b": 6.271, "c": 10.767, "beta": 125.05}, "sites": [["Ba", "4e", 0.2575, 0.0322, 0.7495], ["Sr", "2a", 0, 0, 0], ["Np", "2d", 0.5, 0, 0.5], ["O", "4e", 0.1883, 0.0277, 0.2737], ["O", "4e", 0.2794, 0.6927, 0.0419], ["O", "4e", 0.3606, 0.2356, 0.0503]], "relaxed_in": "r²SCAN+U (U = 1 eV on Np)", "starting_structure": "a calculated one from the Alexandria database"}, "values": {"neel_temperature_K": null}, "ground_state": {"method": "r²SCAN+U", "program": "dft", "energy_above_hull_meV_per_atom": 0, "magnetic_order": "antiferromagnetic", "kind_of_order_is_decided_in_this_method": false}, "notes_on_the_results": {"notes": ["Because of the f moments of Np, none of the figures below is given as a value.", "They are fitted to E = −Σ J e·e over pairs of unit vectors, so a positive J favours parallel spins. There are 6 couplings, out to 8.8 Å, which take in those of longer bonds. The fit has no separate term for one bond within that reach, at 8.84 Å, so its coupling is either missing or taken in by others. The fit misses the energies by 0.00 meV per spin, where those energies span 0.51 meV per spin. The spins are Np 1.0 μB, by the orders' net moments. Spin–orbit coupling is left out, and the functional describes the f moments of Np badly, so what follows may be far from the truth.", "The chief couplings in meV, each with the first atom's number of such neighbours and how their spins lie: Np–Np +0.01 (6 at 6.23 Å, opposed), +0.02 (4 at 6.26 Å, parallel), 0.00 (2 at 6.27 Å, parallel), −0.07 (2 at 8.81 Å, opposed), −0.16 (2 at 8.84 Å, opposed).", "All of one atom's couplings add up to: Np +0.45 meV. In such a sum each counts as positive where it favours this order. In the model, parallel spins lie 0.38 meV per spin above this order, with the structure held.", "Cooled in UppASD, the model ends in a spiral or canted state, 0.02 meV per spin below this order. That gain is 6.5% of the cooled state's energy. In that state the Np–Np pairs at 6.23 Å that are opposed in this order have a mean cosine of +0.33, and the Np–Np pairs at 6.26 Å that are parallel in this order have a mean cosine of 0.00.", "In a classical Monte Carlo (UppASD) the cooled state orders at 1.1 K, against 1.9 K in mean field. That state isn't the collinear order that was calculated. The order's stiffness depends on distant couplings, which stand in for all longer ones, so the Monte Carlo's figure is rough. The Curie–Weiss temperature is −1.2 K for these classical spins.", "The remaining notes are on the crystal's structure and ground state.", "The magnetic order is undecided, since the lowest states are too close to rank with confidence.", "The ground state's band edges weren't searched for again with spin–orbit coupling, so its gap with that may be too wide."]}, "run_times": {"this_property": ["r²SCAN+U single point, 16 runs (spin-polarised): from 25 s (20 atoms, 36 k-points) to 2.1 min (40 atoms, 16 k-points) on 16 vCPUs, summing to 18 min.", "r²SCAN+U single point (20 atoms, 36 k-points, spin-polarised): 86 s on 4 vCPUs (Intel Xeon).", "UppASD, classical Heisenberg Monte Carlo temperature scan with the model's ground state (4 spins and 32 couplings per cell, supercells of some thousands of spins): 30 s on 16 vCPUs (AMD EPYC).", "Together these used 5.0 vCPU-hours."]}}